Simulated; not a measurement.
{"material": "amorphous Ta₀.₈Tb₀.₂O₂.₃ on 4H-SiC", "family": "amorphous insulators on GaN and silicon carbide", "design": {"channel": "4H-SiC", "host": "Ta", "guest": "Tb", "share": 0.2, "nitrogen": 0}, "what": "one periodic stack of amorphous Ta₀.₈Tb₀.₂O₂.₃ and 4H-SiC(0001), with two interfaces", "formula": "Ta24Tb6C120H24O81Si120", "method": "Quenched from the melt with the learned potential PET-MAD, and partly relaxed in r²SCAN (our DFT code) with the channel's inner planes held. The barriers use this stack's line-up, HSE06 edges for the channel, and dielectric-dependent PBE0 edges for the vibrating glass. The channel is two mirrored halves, whose backs are capped with hydrogen and face each other across a gap.", "check_against_measurements": {"summary": "Barriers for holes were compared with 18 photoemission values from three groups, mostly of simple oxides on GaN. A change of insulator within one group's values was 0.63 eV off, against 1.03 eV for predicting no change, but among the metal oxides alone it was hardly better than predicting no change. Barriers for electrons failed the same check (1.6 eV off, no better than no change), and oxynitrides, the interface's own dipole and the other properties are unchecked.", "properties": {"barrier for holes": {"bar": "missed, with an error in a change of 0.63 eV, where 0.5 was allowed and predicting no change gives 1.03", "least_change_taken_as_resolved": "0.65 eV"}}, "failed": {"barrier for electrons": "an error in a change of 1.63 eV, against a bar of 0.50 and 1.60 for predicting no change"}}, "known_limit": "Against 12 measured cases on GaN and SiC, ten of this method's conduction edges were within about 0.8 eV, as often high as low. MgO's was about 3 eV too low, and that of an oxide of Al and Ti 1.5 eV too high. So a change in the barrier for electrons between insulators was no better than predicting none. Where our DFT code holds a lanthanide's 4f shell in the core, it uses pslibrary's PAW files with an added f projector. That projector was set by agreement with VASP, so a repeat in VASP isn't wholly independent.", "caveats": ["The learned potential treated Tb as Y. DFT has Tb with its 4f shell in the core, so the edges leave out any 4f levels.", "By our own rule, a cell is partly crystallised if its cations' strongest Bragg peak is over half a perfect crystal's. Glassy ones have 0.15 to 0.4 of it, and some lie between.", "The hybrid's gaps of these glasses can miss those of real films by about 2 eV either way. Silica's is 9.9 eV against a measured 8.9 (Afanas'ev and Stesmans, 2000), and MgO's barriers on GaN are 2.3 eV for holes and 0.1 for electrons, against a measured 1.2 and 2.8 (Supardan and colleagues, 2019)."], "quench_ps": 13.8, "partly_crystallised": false, "strongest_bragg_peak_of_the_cations": 0.257, "barriers_ev": {"electrons": 0.826, "holes": 1.846}, "r2scan_gap_at_one_k_point_ev": 2.458, "largest_force_left_ev_angstrom": 0.09, "structure_from_learned_potential": {"lattice_angstrom": [[9.228, 5.328, 0.0], [-9.228, 5.328, 0.0], [0.0, 0.0, 45.678]], "sites_fractional": [["Si", 0.0026, 0.5024, 0.5996], ["Si", 0.1672, 0.8413, 0.6012], ["Si", 0.9963, 0.9994, 0.5998], ["Si", 0.1669, 0.3352, 0.5983], ["Si", 0.3337, 0.6711, 0.5999], ["Si", 0.3333, 0.1698, 0.6001], ["Si", 0.5014, 0.5045, 0.5999], ["Si", 0.6646, 0.8345, 0.6007], ["Si", 0.5007, 0.0037, 0.6024], ["Si", 0.667, 0.3369, 0.6005], ["Si", 0.833, 0.6673, 0.6002], ["Si", 0.834, 0.1697, 0.6006], ["C", 0.1679, 0.6731, 0.5869], ["C", 0.335, 0.0041, 0.587], ["C", 0.1653, 0.1665, 0.5863], ["C", 0.3347, 0.5041, 0.5861], ["C", 0.4997, 0.8371, 0.5867], ["C", 0.4991, 0.336, 0.5868], ["C", 0.6675, 0.6695, 0.5861], ["C", 0.8316, 0.0006, 0.5867], ["C", 0.6657, 0.1691, 0.5872], ["C", 0.8347, 0.5015, 0.5864], ["C", 0.9993, 0.8345, 0.5866], ["C", 0.0003, 0.3351, 0.5855], ["Si", 0.167, 0.6682, 0.5452], ["Si", 0.334, 0.0006, 0.5453], ["Si", 0.1663, 0.1663, 0.5448], ["Si", 0.3339, 0.5011, 0.5447], ["Si", 0.4999, 0.8342, 0.5453], ["Si", 0.4997, 0.3336, 0.5451], ["Si", 0.6668, 0.6673, 0.5449], ["Si", 0.8328, 0.9998, 0.5452], ["Si", 0.6661, 0.1669, 0.5455], ["Si", 0.8335, 0.5, 0.545], ["Si", 0.9998, 0.8332, 0.5451], ["Si", 0.9996, 0.3334, 0.5447], ["C", 0.1667, 0.5, 0.5312], ["C", 0.3333, 0.8333, 0.5312], ["C", 0.1667, 1.0, 0.5312], ["C", 0.3333, 0.3333, 0.5312], ["C", 0.5, 0.6667, 0.5312], ["C", 0.5, 0.1667, 0.5312], ["C", 0.6667, 0.5, 0.5312], ["C", 0.8333, 0.8333, 0.5312], ["C", 0.6667, 1.0, 0.5312], ["C", 0.8333, 0.3333, 0.5312], ["C", 0.0, 0.6667, 0.5312], ["C", 0.0, 0.1667, 0.5312], ["Si", 0.1667, 0.5, 0.4897], ["Si", 0.3333, 0.8333, 0.4897], ["Si", 0.1667, 1.0, 0.4897], ["Si", 0.3333, 0.3333, 0.4897], ["Si", 0.5, 0.6667, 0.4897], ["Si", 0.5, 0.1667, 0.4897], ["Si", 0.6667, 0.5, 0.4897], ["Si", 0.8333, 0.8333, 0.4897], ["Si", 0.6667, 1.0, 0.4897], ["Si", 0.8333, 0.3333, 0.4897], ["Si", 0.0, 0.6667, 0.4897], ["Si", 0.0, 0.1667, 0.4897], ["C", 0.1667, 0.6667, 0.4759], ["C", 0.3333, 0.0, 0.4759], ["C", 0.1667, 0.1667, 0.4759], ["C", 0.3333, 0.5, 0.4759], ["C", 0.5, 0.8333, 0.4759], ["C", 0.5, 0.3333, 0.4759], ["C", 0.6667, 0.6667, 0.4759], ["C", 0.8333, 0.0, 0.4759], ["C", 0.6667, 0.1667, 0.4759], ["C", 0.8333, 0.5, 0.4759], ["C", 0.0, 0.8333, 0.4759], ["C", 0.0, 0.3333, 0.4759], ["Si", 0.1667, 0.6667, 0.4346], ["Si", 0.3333, 0.0, 0.4346], ["Si", 0.1667, 0.1667, 0.4346], ["Si", 0.3333, 0.5, 0.4346], ["Si", 0.5, 0.8333, 0.4346], ["Si", 0.5, 0.3333, 0.4346], ["Si", 0.6667, 0.6667, 0.4346], ["Si", 0.8333, 0.0, 0.4346], ["Si", 0.6667, 0.1667, 0.4346], ["Si", 0.8333, 0.5, 0.4346], ["Si", 0.0, 0.8333, 0.4346], ["Si", 0.0, 0.3333, 0.4346], ["C", 1.0, 0.5, 0.4209], ["C", 0.1667, 0.8333, 0.4209], ["C", 0.0, 0.0, 0.4209], ["C", 0.1667, 0.3333, 0.4209], ["C", 0.3333, 0.6667, 0.4209], ["C", 0.3333, 0.1667, 0.4209], ["C", 0.5, 0.5, 0.4209], ["C", 0.6667, 0.8333, 0.4209], ["C", 0.5, 1.0, 0.4209], ["C", 0.6667, 0.3333, 0.4209], ["C", 0.8333, 0.6667, 0.4209], ["C", 0.8333, 0.1667, 0.4209], ["Si", 1.0, 0.5, 0.3795], ["Si", 0.1667, 0.8333, 0.3795], ["Si", 0.0, 0.0, 0.3795], ["Si", 0.1667, 0.3333, 0.3795], ["Si", 0.3333, 0.6667, 0.3795], ["Si", 0.3333, 0.1667, 0.3795], ["Si", 0.5, 0.5, 0.3795], ["Si", 0.6667, 0.8333, 0.3795], ["Si", 0.5, 1.0, 0.3795], ["Si", 0.6667, 0.3333, 0.3795], ["Si", 0.8333, 0.6667, 0.3795], ["Si", 0.8333, 0.1667, 0.3795], ["C", 0.1667, 0.6667, 0.3656], ["C", 0.3333, 0.0, 0.3656], ["C", 0.1667, 0.1667, 0.3656], ["C", 0.3333, 0.5, 0.3656], ["C", 0.5, 0.8333, 0.3656], ["C", 0.5, 0.3333, 0.3656], ["C", 0.6667, 0.6667, 0.3656], ["C", 0.8333, 0.0, 0.3656], ["C", 0.6667, 0.1667, 0.3656], ["C", 0.8333, 0.5, 0.3656], ["C", 0.0, 0.8333, 0.3656], ["C", 0.0, 0.3333, 0.3656], ["H", 0.1667, 0.6667, 0.3422], ["H", 0.3333, 0.0, 0.3422], ["H", 0.1667, 0.1667, 0.3422], ["H", 0.3333, 0.5, 0.3422], ["H", 0.5, 0.8333, 0.3422], ["H", 0.5, 0.3333, 0.3422], ["H", 0.6667, 0.6667, 0.3422], ["H", 0.8333, 0.0, 0.3422], ["H", 0.6667, 0.1667, 0.3422], ["H", 0.8333, 0.5, 0.3422], ["H", 0.0, 0.8333, 0.3422], ["H", 0.0, 0.3333, 0.3422], ["Si", 0.002, 0.5038, 0.0002], ["Si", 0.1682, 0.8405, 0.0001], ["Si", 0.9983, 0.0011, 0.0011], ["Si", 0.1677, 0.3381, 0.0016], ["Si", 0.3389, 0.673, 0.9983], ["Si", 0.3307, 0.1678, 0.0014], ["Si", 0.4948, 0.4975, 0.0013], ["Si", 0.6644, 0.8352, 0.9989], ["Si", 0.5002, 0.0067, 1.0], ["Si", 0.6648, 0.3344, 0.0006], ["Si", 0.8376, 0.6668, 0.9984], ["Si", 0.8373, 0.1731, 0.001], ["C", 0.1696, 0.6719, 0.0123], ["C", 0.3337, 0.0036, 0.0146], ["C", 0.1652, 0.1691, 0.0144], ["C", 0.3332, 0.505, 0.0145], ["C", 0.5012, 0.8388, 0.0133], ["C", 0.4983, 0.3332, 0.0146], ["C", 0.6677, 0.6672, 0.0117], ["C", 0.8317, 0.0014, 0.0132], ["C", 0.6685, 0.1698, 0.0139], ["C", 0.8336, 0.5009, 0.0134], ["C", 0.9987, 0.8341, 0.0139], ["C", 0.0026, 0.3386, 0.0148], ["Si", 0.1676, 0.6677, 0.0545], ["Si", 0.3334, 0.0004, 0.0554], ["Si", 0.1665, 0.167, 0.0555], ["Si", 0.3332, 0.5013, 0.0554], ["Si", 0.5001, 0.8343, 0.0547], ["Si", 0.4996, 0.3331, 0.0556], ["Si", 0.6673, 0.667, 0.0543], ["Si", 0.8326, 0.9999, 0.0549], ["Si", 0.6669, 0.167, 0.0552], ["Si", 0.8334, 0.5002, 0.0549], ["Si", 0.9995, 0.833, 0.0551], ["Si", 0.0005, 0.3345, 0.0556], ["C", 0.1667, 0.5, 0.0688], ["C", 0.3333, 0.8333, 0.0688], ["C", 0.1667, 1.0, 0.0688], ["C", 0.3333, 0.3333, 0.0688], ["C", 0.5, 0.6667, 0.0688], ["C", 0.5, 0.1667, 0.0688], ["C", 0.6667, 0.5, 0.0688], ["C", 0.8333, 0.8333, 0.0688], ["C", 0.6667, 1.0, 0.0688], ["C", 0.8333, 0.3333, 0.0688], ["C", 0.0, 0.6667, 0.0688], ["C", 0.0, 0.1667, 0.0688], ["Si", 0.1667, 0.5, 0.1102], ["Si", 0.3333, 0.8333, 0.1102], ["Si", 0.1667, 1.0, 0.1102], ["Si", 0.3333, 0.3333, 0.1102], ["Si", 0.5, 0.6667, 0.1102], ["Si", 0.5, 0.1667, 0.1102], ["Si", 0.6667, 0.5, 0.1102], ["Si", 0.8333, 0.8333, 0.1102], ["Si", 0.6667, 1.0, 0.1102], ["Si", 0.8333, 0.3333, 0.1102], ["Si", 0.0, 0.6667, 0.1102], ["Si", 0.0, 0.1667, 0.1102], ["C", 0.1667, 0.6667, 0.1241], ["C", 0.3333, 0.0, 0.1241], ["C", 0.1667, 0.1667, 0.1241], ["C", 0.3333, 0.5, 0.1241], ["C", 0.5, 0.8333, 0.1241], ["C", 0.5, 0.3333, 0.1241], ["C", 0.6667, 0.6667, 0.1241], ["C", 0.8333, 0.0, 0.1241], ["C", 0.6667, 0.1667, 0.1241], ["C", 0.8333, 0.5, 0.1241], ["C", 0.0, 0.8333, 0.1241], ["C", 0.0, 0.3333, 0.1241], ["Si", 0.1667, 0.6667, 0.1654], ["Si", 0.3333, 0.0, 0.1654], ["Si", 0.1667, 0.1667, 0.1654], ["Si", 0.3333, 0.5, 0.1654], ["Si", 0.5, 0.8333, 0.1654], ["Si", 0.5, 0.3333, 0.1654], ["Si", 0.6667, 0.6667, 0.1654], ["Si", 0.8333, 0.0, 0.1654], ["Si", 0.6667, 0.1667, 0.1654], ["Si", 0.8333, 0.5, 0.1654], ["Si", 0.0, 0.8333, 0.1654], ["Si", 0.0, 0.3333, 0.1654], ["C", 1.0, 0.5, 0.179], ["C", 0.1667, 0.8333, 0.179], ["C", 0.0, 0.0, 0.179], ["C", 0.1667, 0.3333, 0.179], ["C", 0.3333, 0.6667, 0.179], ["C", 0.3333, 0.1667, 0.179], ["C", 0.5, 0.5, 0.179], ["C", 0.6667, 0.8333, 0.179], ["C", 0.5, 1.0, 0.179], ["C", 0.6667, 0.3333, 0.179], ["C", 0.8333, 0.6667, 0.179], ["C", 0.8333, 0.1667, 0.179], ["Si", 1.0, 0.5, 0.2205], ["Si", 0.1667, 0.8333, 0.2205], ["Si", 0.0, 0.0, 0.2205], ["Si", 0.1667, 0.3333, 0.2205], ["Si", 0.3333, 0.6667, 0.2205], ["Si", 0.3333, 0.1667, 0.2205], ["Si", 0.5, 0.5, 0.2205], ["Si", 0.6667, 0.8333, 0.2205], ["Si", 0.5, 1.0, 0.2205], ["Si", 0.6667, 0.3333, 0.2205], ["Si", 0.8333, 0.6667, 0.2205], ["Si", 0.8333, 0.1667, 0.2205], ["C", 0.1667, 0.6667, 0.2343], ["C", 0.3333, 0.0, 0.2343], ["C", 0.1667, 0.1667, 0.2343], ["C", 0.3333, 0.5, 0.2343], ["C", 0.5, 0.8333, 0.2343], ["C", 0.5, 0.3333, 0.2343], ["C", 0.6667, 0.6667, 0.2343], ["C", 0.8333, 0.0, 0.2343], ["C", 0.6667, 0.1667, 0.2343], ["C", 0.8333, 0.5, 0.2343], ["C", 0.0, 0.8333, 0.2343], ["C", 0.0, 0.3333, 0.2343], ["H", 0.1667, 0.6667, 0.2577], ["H", 0.3333, 0.0, 0.2577], ["H", 0.1667, 0.1667, 0.2577], ["H", 0.3333, 0.5, 0.2577], ["H", 0.5, 0.8333, 0.2577], ["H", 0.5, 0.3333, 0.2577], ["H", 0.6667, 0.6667, 0.2577], ["H", 0.8333, 0.0, 0.2577], ["H", 0.6667, 0.1667, 0.2577], ["H", 0.8333, 0.5, 0.2577], ["H", 0.0, 0.8333, 0.2577], ["H", 0.0, 0.3333, 0.2577], ["O", 0.5299, 0.0161, 0.7637], ["O", 0.285, 0.028, 0.7703], ["Ta", 0.7192, 0.0718, 0.786], ["Ta", 0.4731, 0.1511, 0.7797], ["O", 0.5205, 0.2847, 0.7499], ["Ta", 0.9967, 0.3384, 0.9384], ["O", 0.32, 0.1632, 0.9649], ["O", 0.3385, 0.822, 0.7997], ["O", 0.2129, 0.5707, 0.8276], ["O", 0.9834, 0.6402, 0.8491], ["O", 0.8057, 0.4921, 0.6909], ["Tb", 0.3199, 0.8514, 0.6703], ["O", 0.6464, 0.1746, 0.7033], ["O", 0.8338, 0.1673, 0.6355], ["O", 0.1892, 0.1458, 0.8596], ["O", 0.0589, 0.7891, 0.7958], ["O", 0.4969, 0.9992, 0.6384], ["O", 0.6492, 0.6507, 0.6835], ["O", 0.6495, 0.8271, 0.6365], ["Ta", 0.3959, 0.5928, 0.8376], ["O", 0.2638, 0.404, 0.8628], ["O", 0.4616, 0.469, 0.9665], ["O", 0.3253, 0.0281, 0.9169], ["O", 0.711, 0.3438, 0.8614], ["O", 0.8618, 0.1978, 0.9658], ["Ta", 0.1619, 0.0492, 0.6612], ["O", 0.3313, 0.6672, 0.6366], ["Ta", 0.8886, 0.6009, 0.7732], ["Ta", 0.3318, 0.2861, 0.8351], ["Tb", 0.7283, 0.768, 0.7952], ["O", 0.0576, 0.68, 0.7411], ["O", 0.168, 0.8644, 0.9649], ["O", 0.8228, 0.6539, 0.6359], ["Ta", 0.7308, 0.9107, 0.8635], ["O", 0.0034, 0.5009, 0.964], ["O", 0.7949, 0.4415, 0.7481], ["O", 0.6401, 0.1756, 0.9125], ["Ta", 0.6862, 0.5071, 0.6628], ["Ta", 0.4283, 0.7881, 0.7694], ["O", 0.1946, 0.9501, 0.6927], ["O", 0.1581, 0.6303, 0.6868], ["O", 0.6617, 0.1961, 0.8016], ["Tb", 0.0976, 0.3926, 0.7866], ["O", 0.4985, 0.7538, 0.859], ["Ta", 0.25, 0.8379, 0.897], ["Ta", 0.3385, 0.3833, 0.9336], ["O", 0.4481, 0.5717, 0.9166], ["O", 0.0077, 0.3268, 0.6839], ["Ta", 0.9321, 0.6155, 0.927], ["O", 0.1294, 0.1654, 0.6865], ["Ta", 0.7878, 0.2499, 0.8798], ["O", 0.4157, 0.8379, 0.9107], ["O", 0.5131, 0.5186, 0.636], ["O", 0.8999, 0.1933, 0.7721], ["Ta", 0.1681, 0.6051, 0.7277], ["Ta", 0.5139, 0.1822, 0.9373], ["Ta", 0.6546, 0.339, 0.7161], ["O", 0.752, 0.7641, 0.8441], ["Tb", 0.7002, 0.0507, 0.6708], ["O", 0.7973, 0.5959, 0.9019], ["Ta", 0.5184, 0.7603, 0.9305], ["O", 0.3637, 0.6832, 0.963], ["O", 0.8689, 0.7614, 0.7586], ["O", 0.9139, 0.1898, 0.9103], ["O", 0.8364, 0.0577, 0.7088], ["O", 0.7484, 0.9752, 0.8178], ["O", 0.6523, 0.8306, 0.9632], ["O", 0.9263, 0.0339, 0.8713], ["O", 0.5114, 0.8303, 0.6838], ["O", 0.6767, 0.8494, 0.904], ["O", 0.073, 0.3951, 0.7361], ["Ta", 0.1304, 0.7066, 0.8225], ["O", 0.6455, 0.3248, 0.965], ["O", 0.9726, 0.302, 0.8598], ["O", 0.5013, 0.478, 0.8421], ["O", 0.6632, 0.3552, 0.636], ["O", 0.2464, 0.3293, 0.8055], ["O", 0.1681, 0.3982, 0.9139], ["O", 0.4979, 0.0304, 0.9646], ["O", 0.0815, 0.1143, 0.744], ["O", 0.2756, 0.5867, 0.7627], ["O", 0.1735, 0.867, 0.6372], ["O", 0.7511, 0.5692, 0.8022], ["O", 0.8902, 0.4134, 0.9158], ["O", 0.4843, 0.6663, 0.8002], ["Ta", 0.0859, 0.2351, 0.8801], ["Tb", 0.1014, 0.922, 0.7436], ["O", 0.3204, 0.1662, 0.6369], ["O", 0.1227, 0.6543, 0.911], ["O", 0.343, 0.7923, 0.7309], ["O", 0.1732, 0.175, 0.9182], ["O", 0.0543, 0.841, 0.9129], ["Ta", 0.1447, 0.0027, 0.9384], ["Ta", 0.1434, 0.4639, 0.6604], ["Ta", 0.5064, 0.6713, 0.665], ["O", 0.8586, 0.6581, 0.9626], ["O", 0.0226, 0.5031, 0.6351], ["O", 0.1723, 0.3429, 0.634], ["O", 0.2529, 0.8406, 0.8572], ["O", 0.0009, 0.9931, 0.6362], ["Ta", 0.0174, 0.1992, 0.7168], ["O", 0.4615, 0.3182, 0.9191], ["O", 0.6813, 0.0635, 0.865], ["O", 0.5334, 0.3636, 0.6896], ["Tb", 0.7506, 0.559, 0.8525], ["O", 0.6409, 0.8732, 0.766], ["O", 0.0048, 0.5329, 0.7949], ["O", 0.0078, 0.0011, 0.9652], ["O", 0.4281, 0.2002, 0.8176], ["O", 0.3272, 0.5235, 0.6822], ["O", 0.1662, 0.3425, 0.9653]]}, "structure_after_r2scan": {"lattice_angstrom": [[9.228, 5.328, 0.0], [-9.228, 5.328, 0.0], [0.0, 0.0, 45.678]], "sites_fractional": [["Si", 0.0019, 0.4993, 0.5994], ["Si", 0.1669, 0.8381, 0.6003], ["Si", 0.9965, 0.9974, 0.5993], ["Si", 0.1667, 0.3332, 0.598], ["Si", 0.3333, 0.6677, 0.5996], ["Si", 0.3332, 0.1673, 0.5993], ["Si", 0.5009, 0.5015, 0.5995], ["Si", 0.6642, 0.8311, 0.6004], ["Si", 0.5009, 0.0007, 0.6018], ["Si", 0.6665, 0.3341, 0.6], ["Si", 0.8322, 0.6642, 0.6002], ["Si", 0.8339, 0.1674, 0.6], ["C", 0.1674, 0.6701, 0.5868], ["C", 0.3351, 0.0017, 0.5866], ["C", 0.1652, 0.1649, 0.586], ["C", 0.3345, 0.5016, 0.5859], ["C", 0.4995, 0.834, 0.5866], ["C", 0.499, 0.3338, 0.5865], ["C", 0.6674, 0.6669, 0.5861], ["C", 0.8313, 0.9981, 0.5866], ["C", 0.6656, 0.167, 0.5869], ["C", 0.8346, 0.4993, 0.5864], ["C", 0.9983, 0.8318, 0.5865], ["C", 0.0003, 0.3332, 0.5853], ["Si", 0.167, 0.6677, 0.5451], ["Si", 0.3341, 0.0002, 0.5451], ["Si", 0.1662, 0.166, 0.5447], ["Si", 0.334, 0.5008, 0.5447], ["Si", 0.4999, 0.8336, 0.5452], ["Si", 0.4997, 0.3332, 0.5449], ["Si", 0.6669, 0.6669, 0.5449], ["Si", 0.8327, 0.9992, 0.5451], ["Si", 0.6661, 0.1665, 0.5454], ["Si", 0.8336, 0.4996, 0.545], ["Si", 0.9994, 0.8326, 0.545], ["Si", 0.9996, 0.3331, 0.5446], ["C", 0.1667, 0.5, 0.5312], ["C", 0.3333, 0.8333, 0.5312], ["C", 0.1667, 1.0, 0.5312], ["C", 0.3333, 0.3333, 0.5312], ["C", 0.5, 0.6667, 0.5312], ["C", 0.5, 0.1667, 0.5312], ["C", 0.6667, 0.5, 0.5312], ["C", 0.8333, 0.8333, 0.5312], ["C", 0.6667, 1.0, 0.5312], ["C", 0.8333, 0.3333, 0.5312], ["C", 0.0, 0.6667, 0.5312], ["C", 0.0, 0.1667, 0.5312], ["Si", 0.1667, 0.5, 0.4897], ["Si", 0.3333, 0.8333, 0.4897], ["Si", 0.1667, 1.0, 0.4897], ["Si", 0.3333, 0.3333, 0.4897], ["Si", 0.5, 0.6667, 0.4897], ["Si", 0.5, 0.1667, 0.4897], ["Si", 0.6667, 0.5, 0.4897], ["Si", 0.8333, 0.8333, 0.4897], ["Si", 0.6667, 1.0, 0.4897], ["Si", 0.8333, 0.3333, 0.4897], ["Si", 0.0, 0.6667, 0.4897], ["Si", 0.0, 0.1667, 0.4897], ["C", 0.1667, 0.6667, 0.4759], ["C", 0.3333, 0.0, 0.4759], ["C", 0.1667, 0.1667, 0.4759], ["C", 0.3333, 0.5, 0.4759], ["C", 0.5, 0.8333, 0.4759], ["C", 0.5, 0.3333, 0.4759], ["C", 0.6667, 0.6667, 0.4759], ["C", 0.8333, 0.0, 0.4759], ["C", 0.6667, 0.1667, 0.4759], ["C", 0.8333, 0.5, 0.4759], ["C", 0.0, 0.8333, 0.4759], ["C", 0.0, 0.3333, 0.4759], ["Si", 0.1667, 0.6667, 0.4346], ["Si", 0.3333, 0.0, 0.4346], ["Si", 0.1667, 0.1667, 0.4346], ["Si", 0.3333, 0.5, 0.4346], ["Si", 0.5, 0.8333, 0.4346], ["Si", 0.5, 0.3333, 0.4346], ["Si", 0.6667, 0.6667, 0.4346], ["Si", 0.8333, 0.0, 0.4346], ["Si", 0.6667, 0.1667, 0.4346], ["Si", 0.8333, 0.5, 0.4346], ["Si", 0.0, 0.8333, 0.4346], ["Si", 0.0, 0.3333, 0.4346], ["C", 1.0, 0.5, 0.4209], ["C", 0.1667, 0.8333, 0.4209], ["C", 0.0, 0.0, 0.4209], ["C", 0.1667, 0.3333, 0.4209], ["C", 0.3333, 0.6667, 0.4209], ["C", 0.3333, 0.1667, 0.4209], ["C", 0.5, 0.5, 0.4209], ["C", 0.6667, 0.8333, 0.4209], ["C", 0.5, 1.0, 0.4209], ["C", 0.6667, 0.3333, 0.4209], ["C", 0.8333, 0.6667, 0.4209], ["C", 0.8333, 0.1667, 0.4209], ["Si", 1.0, 0.5, 0.3795], ["Si", 0.1667, 0.8333, 0.3795], ["Si", 0.0, 0.0, 0.3795], ["Si", 0.1667, 0.3333, 0.3795], ["Si", 0.3333, 0.6667, 0.3795], ["Si", 0.3333, 0.1667, 0.3795], ["Si", 0.5, 0.5, 0.3795], ["Si", 0.6667, 0.8333, 0.3795], ["Si", 0.5, 1.0, 0.3795], ["Si", 0.6667, 0.3333, 0.3795], ["Si", 0.8333, 0.6667, 0.3795], ["Si", 0.8333, 0.1667, 0.3795], ["C", 0.1667, 0.6667, 0.3656], ["C", 0.3333, 0.0, 0.3656], ["C", 0.1667, 0.1667, 0.3656], ["C", 0.3333, 0.5, 0.3656], ["C", 0.5, 0.8333, 0.3656], ["C", 0.5, 0.3333, 0.3656], ["C", 0.6667, 0.6667, 0.3656], ["C", 0.8333, 0.0, 0.3656], ["C", 0.6667, 0.1667, 0.3656], ["C", 0.8333, 0.5, 0.3656], ["C", 0.0, 0.8333, 0.3656], ["C", 0.0, 0.3333, 0.3656], ["H", 0.1667, 0.6667, 0.3422], ["H", 0.3333, 0.0, 0.3422], ["H", 0.1667, 0.1667, 0.3422], ["H", 0.3333, 0.5, 0.3422], ["H", 0.5, 0.8333, 0.3422], ["H", 0.5, 0.3333, 0.3422], ["H", 0.6667, 0.6667, 0.3422], ["H", 0.8333, 0.0, 0.3422], ["H", 0.6667, 0.1667, 0.3422], ["H", 0.8333, 0.5, 0.3422], ["H", 0.0, 0.8333, 0.3422], ["H", 0.0, 0.3333, 0.3422], ["Si", 0.0007, 0.4995, 0.9999], ["Si", 0.1682, 0.8363, 0.0006], ["Si", 0.9984, 0.9976, 0.001], ["Si", 0.1677, 0.3344, 0.0016], ["Si", 0.3385, 0.6689, 0.9984], ["Si", 0.3308, 0.1646, 0.0012], ["Si", 0.4951, 0.4943, 0.0009], ["Si", 0.6645, 0.832, 0.999], ["Si", 0.5, 0.0028, 0.0002], ["Si", 0.6646, 0.3311, 0.0003], ["Si", 0.8375, 0.6636, 0.9983], ["Si", 0.8365, 0.169, 0.0008], ["C", 0.1689, 0.6677, 0.0122], ["C", 0.3337, 0.0006, 0.0146], ["C", 0.1652, 0.166, 0.0142], ["C", 0.3333, 0.5015, 0.0143], ["C", 0.5008, 0.8355, 0.0133], ["C", 0.4985, 0.3306, 0.0144], ["C", 0.6676, 0.6642, 0.0116], ["C", 0.832, 0.9985, 0.013], ["C", 0.6684, 0.167, 0.0138], ["C", 0.833, 0.4976, 0.0132], ["C", 0.9987, 0.8312, 0.014], ["C", 0.0022, 0.3352, 0.0145], ["Si", 0.1674, 0.6668, 0.0545], ["Si", 0.3334, 0.0001, 0.0554], ["Si", 0.1665, 0.1665, 0.0554], ["Si", 0.3331, 0.5006, 0.0553], ["Si", 0.5, 0.8337, 0.0547], ["Si", 0.4996, 0.3325, 0.0554], ["Si", 0.6672, 0.6662, 0.0543], ["Si", 0.8326, 0.9994, 0.0549], ["Si", 0.667, 0.1666, 0.0551], ["Si", 0.8331, 0.4995, 0.0548], ["Si", 0.9993, 0.8324, 0.0551], ["Si", 0.0005, 0.334, 0.0555], ["C", 0.1667, 0.5, 0.0688], ["C", 0.3333, 0.8333, 0.0688], ["C", 0.1667, 1.0, 0.0688], ["C", 0.3333, 0.3333, 0.0688], ["C", 0.5, 0.6667, 0.0688], ["C", 0.5, 0.1667, 0.0688], ["C", 0.6667, 0.5, 0.0688], ["C", 0.8333, 0.8333, 0.0688], ["C", 0.6667, 1.0, 0.0688], ["C", 0.8333, 0.3333, 0.0688], ["C", 0.0, 0.6667, 0.0688], ["C", 0.0, 0.1667, 0.0688], ["Si", 0.1667, 0.5, 0.1102], ["Si", 0.3333, 0.8333, 0.1102], ["Si", 0.1667, 1.0, 0.1102], ["Si", 0.3333, 0.3333, 0.1102], ["Si", 0.5, 0.6667, 0.1102], ["Si", 0.5, 0.1667, 0.1102], ["Si", 0.6667, 0.5, 0.1102], ["Si", 0.8333, 0.8333, 0.1102], ["Si", 0.6667, 1.0, 0.1102], ["Si", 0.8333, 0.3333, 0.1102], ["Si", 0.0, 0.6667, 0.1102], ["Si", 0.0, 0.1667, 0.1102], ["C", 0.1667, 0.6667, 0.1241], ["C", 0.3333, 0.0, 0.1241], ["C", 0.1667, 0.1667, 0.1241], ["C", 0.3333, 0.5, 0.1241], ["C", 0.5, 0.8333, 0.1241], ["C", 0.5, 0.3333, 0.1241], ["C", 0.6667, 0.6667, 0.1241], ["C", 0.8333, 0.0, 0.1241], ["C", 0.6667, 0.1667, 0.1241], ["C", 0.8333, 0.5, 0.1241], ["C", 0.0, 0.8333, 0.1241], ["C", 0.0, 0.3333, 0.1241], ["Si", 0.1667, 0.6667, 0.1654], ["Si", 0.3333, 0.0, 0.1654], ["Si", 0.1667, 0.1667, 0.1654], ["Si", 0.3333, 0.5, 0.1654], ["Si", 0.5, 0.8333, 0.1654], ["Si", 0.5, 0.3333, 0.1654], ["Si", 0.6667, 0.6667, 0.1654], ["Si", 0.8333, 0.0, 0.1654], ["Si", 0.6667, 0.1667, 0.1654], ["Si", 0.8333, 0.5, 0.1654], ["Si", 0.0, 0.8333, 0.1654], ["Si", 0.0, 0.3333, 0.1654], ["C", 1.0, 0.5, 0.179], ["C", 0.1667, 0.8333, 0.179], ["C", 0.0, 0.0, 0.179], ["C", 0.1667, 0.3333, 0.179], ["C", 0.3333, 0.6667, 0.179], ["C", 0.3333, 0.1667, 0.179], ["C", 0.5, 0.5, 0.179], ["C", 0.6667, 0.8333, 0.179], ["C", 0.5, 1.0, 0.179], ["C", 0.6667, 0.3333, 0.179], ["C", 0.8333, 0.6667, 0.179], ["C", 0.8333, 0.1667, 0.179], ["Si", 1.0, 0.5, 0.2205], ["Si", 0.1667, 0.8333, 0.2205], ["Si", 0.0, 0.0, 0.2205], ["Si", 0.1667, 0.3333, 0.2205], ["Si", 0.3333, 0.6667, 0.2205], ["Si", 0.3333, 0.1667, 0.2205], ["Si", 0.5, 0.5, 0.2205], ["Si", 0.6667, 0.8333, 0.2205], ["Si", 0.5, 1.0, 0.2205], ["Si", 0.6667, 0.3333, 0.2205], ["Si", 0.8333, 0.6667, 0.2205], ["Si", 0.8333, 0.1667, 0.2205], ["C", 0.1667, 0.6667, 0.2343], ["C", 0.3333, 0.0, 0.2343], ["C", 0.1667, 0.1667, 0.2343], ["C", 0.3333, 0.5, 0.2343], ["C", 0.5, 0.8333, 0.2343], ["C", 0.5, 0.3333, 0.2343], ["C", 0.6667, 0.6667, 0.2343], ["C", 0.8333, 0.0, 0.2343], ["C", 0.6667, 0.1667, 0.2343], ["C", 0.8333, 0.5, 0.2343], ["C", 0.0, 0.8333, 0.2343], ["C", 0.0, 0.3333, 0.2343], ["H", 0.1667, 0.6667, 0.2577], ["H", 0.3333, 0.0, 0.2577], ["H", 0.1667, 0.1667, 0.2577], ["H", 0.3333, 0.5, 0.2577], ["H", 0.5, 0.8333, 0.2577], ["H", 0.5, 0.3333, 0.2577], ["H", 0.6667, 0.6667, 0.2577], ["H", 0.8333, 0.0, 0.2577], ["H", 0.6667, 0.1667, 0.2577], ["H", 0.8333, 0.5, 0.2577], ["H", 0.0, 0.8333, 0.2577], ["H", 0.0, 0.3333, 0.2577], ["O", 0.5374, 0.9883, 0.7643], ["O", 0.2916, 0.9962, 0.7674], ["Ta", 0.7266, 0.0478, 0.7866], ["Ta", 0.4759, 0.1207, 0.7795], ["O", 0.5274, 0.2592, 0.7504], ["Ta", 0.9974, 0.3261, 0.9382], ["O", 0.3204, 0.1587, 0.9644], ["O", 0.3454, 0.7946, 0.8002], ["O", 0.2233, 0.5429, 0.8274], ["O", 0.9885, 0.5993, 0.8506], ["O", 0.8079, 0.4827, 0.6902], ["Tb", 0.3208, 0.842, 0.6692], ["O", 0.6524, 0.1642, 0.702], ["O", 0.8358, 0.1656, 0.6348], ["O", 0.1866, 0.1193, 0.8597], ["O", 0.0646, 0.7631, 0.7994], ["O", 0.498, 0.9935, 0.6378], ["O", 0.6467, 0.6404, 0.6836], ["O", 0.6491, 0.8203, 0.6363], ["Ta", 0.4052, 0.5661, 0.8382], ["O", 0.2692, 0.3773, 0.863], ["O", 0.4648, 0.4659, 0.9659], ["O", 0.3259, 0.0154, 0.9173], ["O", 0.7098, 0.3139, 0.86], ["O", 0.8595, 0.1895, 0.9654], ["Ta", 0.1642, 0.0392, 0.6598], ["O", 0.3303, 0.6613, 0.6364], ["Ta", 0.9021, 0.5806, 0.7741], ["Ta", 0.3354, 0.2552, 0.8357], ["Tb", 0.7429, 0.7486, 0.7963], ["O", 0.075, 0.6615, 0.743], ["O", 0.1698, 0.8568, 0.9651], ["O", 0.8205, 0.6477, 0.636], ["Ta", 0.7349, 0.8864, 0.8649], ["O", 0.9991, 0.4919, 0.9635], ["O", 0.8039, 0.4299, 0.7472], ["O", 0.6398, 0.1652, 0.9123], ["Ta", 0.6868, 0.4982, 0.6629], ["Ta", 0.4384, 0.7604, 0.7707], ["O", 0.1958, 0.9393, 0.6918], ["O", 0.1581, 0.6211, 0.6874], ["O", 0.6677, 0.1736, 0.8009], ["Tb", 0.1076, 0.3668, 0.7861], ["O", 0.5049, 0.7315, 0.8585], ["Ta", 0.2543, 0.8248, 0.898], ["Ta", 0.3376, 0.3699, 0.9338], ["O", 0.4413, 0.5571, 0.9159], ["O", 0.0052, 0.3132, 0.6838], ["Ta", 0.935, 0.603, 0.9282], ["O", 0.1362, 0.1588, 0.6855], ["Ta", 0.7895, 0.2274, 0.8801], ["O", 0.4237, 0.8285, 0.9106], ["O", 0.5105, 0.5121, 0.6357], ["O", 0.9046, 0.1681, 0.7711], ["Ta", 0.1834, 0.5878, 0.7276], ["Ta", 0.515, 0.1733, 0.9374], ["Ta", 0.6587, 0.3252, 0.716], ["O", 0.7607, 0.7421, 0.8453], ["Tb", 0.7062, 0.0387, 0.6698], ["O", 0.8002, 0.5782, 0.9024], ["Ta", 0.5181, 0.7452, 0.9313], ["O", 0.3629, 0.6748, 0.963], ["O", 0.8839, 0.7425, 0.7594], ["O", 0.9163, 0.174, 0.9109], ["O", 0.8436, 0.0396, 0.7073], ["O", 0.757, 0.9545, 0.819], ["O", 0.6543, 0.8264, 0.9633], ["O", 0.9288, 0.0117, 0.873], ["O", 0.5117, 0.8213, 0.6831], ["O", 0.6776, 0.8233, 0.9046], ["O", 0.0837, 0.3761, 0.7359], ["Ta", 0.1373, 0.6782, 0.8244], ["O", 0.6467, 0.3197, 0.9644], ["O", 0.9739, 0.2779, 0.8598], ["O", 0.5065, 0.4483, 0.8422], ["O", 0.6618, 0.3492, 0.6356], ["O", 0.2536, 0.2977, 0.8054], ["O", 0.1686, 0.3828, 0.9131], ["O", 0.4969, 0.023, 0.9646], ["O", 0.0913, 0.0985, 0.7425], ["O", 0.2878, 0.5606, 0.7628], ["O", 0.1735, 0.8625, 0.6363], ["O", 0.7614, 0.5465, 0.8026], ["O", 0.8959, 0.4009, 0.9145], ["O", 0.495, 0.6387, 0.8008], ["Ta", 0.0889, 0.2141, 0.8804], ["Tb", 0.1065, 0.9024, 0.7406], ["O", 0.3209, 0.1619, 0.6361], ["O", 0.1278, 0.6439, 0.9131], ["O", 0.3592, 0.7681, 0.7316], ["O", 0.1743, 0.1613, 0.9179], ["O", 0.0549, 0.8275, 0.9131], ["Ta", 0.1434, 0.9889, 0.939], ["Ta", 0.1371, 0.455, 0.6606], ["Ta", 0.504, 0.6605, 0.6647], ["O", 0.8604, 0.6539, 0.9626], ["O", 0.0208, 0.4977, 0.635], ["O", 0.1721, 0.3406, 0.6336], ["O", 0.2552, 0.8186, 0.8581], ["O", 0.0022, 0.9908, 0.6358], ["Ta", 0.0231, 0.1829, 0.7162], ["O", 0.4614, 0.3075, 0.9184], ["O", 0.6851, 0.04, 0.8658], ["O", 0.5364, 0.3518, 0.6901], ["Tb", 0.7573, 0.5341, 0.8532], ["O", 0.6523, 0.8497, 0.7667], ["O", 0.0159, 0.5091, 0.795], ["O", 0.008, 0.9941, 0.965], ["O", 0.4214, 0.1603, 0.8174], ["O", 0.3244, 0.5156, 0.6825], ["O", 0.1667, 0.3355, 0.965]]}, "definitions": "The barrier for holes is the channel's valence edge less the insulator's, and that for electrons is the insulator's conduction edge less the channel's. By our own rule, the glass's valence edge passes over one filled level for every 20 anions, which in oxides usually puts it 0.2 to 0.7 eV under the highest, and with nitrogen can put it further. Its conduction edge passes over up to as many empty levels that are spread over fewer than ten atoms.", "run_times": ["r²SCAN and HSE06 on the channel's crystal in our DFT code (8 atoms): 8 s on 16 vCPUs (Intel Xeon).", "melt, quench and vibrations of the glass with PET-MAD, 6 runs (99 atoms): 1,181 to 1,871 s each on 4 vCPUs (AMD EPYC, Intel Xeon).", "r²SCAN relaxation of the glass in our DFT code, 6 runs (99 atoms): 230 to 489 s each on 16 vCPUs (AMD EPYC, Intel Xeon).", "levels of the glass in our DFT code, once with HSE06 and twice with dielectric-dependent PBE0, 6 runs (99 atoms): 215 to 563 s each on 16 vCPUs (AMD EPYC, Intel Xeon).", "melt and quench of the insulator on the channel with PET-MAD, 10 runs (279 atoms): 994 to 2,806 s each on 16 vCPUs (AMD EPYC).", "r²SCAN relaxation of the stack in our DFT code, 10 runs (375 atoms): 221 to 491 s each on 16 vCPUs (AMD EPYC, Intel Xeon)."]}